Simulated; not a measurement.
{"formula": "Np2Sb", "space_group": "P6_3/mmc", "property": "orbital make-up of the electronic states", "method": {"name": "r²SCAN, with Löwdin's projections of the states", "program": "our DFT code", "known_error": "In our tests on 61 crystals, our DFT code and VASP agreed within 0.05 eV on a centre and 1 point on a share nine times in ten, but another choice of orbitals often changes a share by 10 to 60% of itself, and typically moves a centre by 0.1 eV, or by 0.3 for an early metal's d and 0.7 for a metal's p."}, "notes": ["Our DFT code projects the states on free atoms' orbitals, made orthogonal by Löwdin's method, and our own script averages over energy, so counts and shares are approximate.", "A shell's centre is the mean energy of the middle 80% of its filled states, over all its element's atoms, and its marks are the means around their 10% and 90% points. Its count includes its share of the bonds, so a formally empty shell has one too.", "Energies are from the Fermi level, and states are counted down to −12 eV, or −17 for Np 6d, Sb 5s and Sb 5p. A shell may have gaps between its marks, so its centre is a mean and needn't be a level. Weight in a distant band can pull a mark far out, and the centre too.", "In reality the 5f states of Np are much changed by spin–orbit coupling and by correlation, which are left out, so their figures are only a rough guide.", "Densities of states are of both spins, and are converged to about 5%, except beside narrow peaks and in dips. Those at the Fermi level are averaged over about 0.1 eV, so beside a steep edge they take in its tail.", "The rest of the states lies in shells that aren't named, such as most elements' outer s, or in no orbital, as between the atoms. Most metals' empty p shells aren't projected on, so their neighbours' counts and shares take in part of that weight.", "The d shell of Np is wide enough to take in part of the neighbours' states, so its weight in the filled states and at the Fermi level can be too high.", "These states are calculated without spin–orbit coupling, which would split Sb 5p.", "The remaining notes are on the crystal's structure and ground state.", "A partly filled 5f shell has several states in r²SCAN, and a calculation can end in one that is up to 0.1 eV per atom above the lowest, with another gap and another ranking of the magnetic orders. In our tests, r²SCAN's volumes for metals with moments on uranium, plutonium or americium ran from 6% too small to 15% too large.", "The ground state's moments on neptunium are the spins alone, without the orbital moments that spin–orbit coupling brings. The real moments on neptunium, and their order, may be quite different, and in many such metals they vanish.", "DFT can miss strong correlation in the 5f bands of neptunium, so the real states at the Fermi level may be quite different."], "caution": "The crystal's structure or ground state is in some doubt; see the notes after the results.", "structure": {"cell": {"a": 3.593, "c": 11.816}, "sites": [["Np", "4f", "1/3", "2/3", 0.0545], ["Sb", "2b", 0, 0, 0.25]], "relaxed_in": "r²SCAN", "starting_structure": "a guess, made by putting other elements into another crystal's structure, and relaxing or resizing it with learned potentials"}, "values": {"filled_shells": {"Np 6d": {"electrons_per_atom": 2.6, "centre_eV": null, "lower_mark_eV": null, "upper_mark_eV": -1.0}, "Np 5f": {"electrons_per_atom": 4.4, "centre_eV": -0.92, "lower_mark_eV": -2.1, "upper_mark_eV": -0.2}, "Sb 5s": {"electrons_per_atom": 1.4, "centre_eV": -9.01, "lower_mark_eV": -10.1, "upper_mark_eV": -6.9}, "Sb 5p": {"electrons_per_atom": 3.0, "centre_eV": -2.45, "lower_mark_eV": -4.3, "upper_mark_eV": -0.5}}, "states_at_the_fermi_level_per_eV_per_atom": 1.47, "mean_states_per_eV_per_atom_in_ranges_from_the_fermi_level": {"−1.5 to 0 eV": 1.95, "−0.3 to 0 eV": 2.21, "0 to 0.3 eV": 0.94, "0 to 1.5 eV": 1.35}, "shares_at_the_fermi_level_percent": {"Np 5f": 78, "Sb 5p": 11, "Np 6d": 10, "the rest": 2}, "states_at_the_fermi_level_per_eV_per_atom_of_its_element": {"Np 6d": 0.22, "Np 5f": 1.71, "Sb 5s": 0.007, "Sb 5p": 0.47}}, "ground_state": {"method": "r²SCAN", "program": "our DFT code", "energy_above_hull_meV_per_atom": 372, "magnetic_order": "antiferromagnetic"}, "notes_on_the_results": {"notes": ["Part of Np 6d lies far down, among the s bands, which pull its lower mark down to −8.7 eV, and can pull its centre too, which comes out at −2.70 eV, so neither is given as a value.", "Within 1.5 eV of the Fermi level the density of states, per eV and atom and averaged over about 0.1 eV, is highest (2.46) at −0.25 eV. It stays above half of that from −1.83 to +0.08 eV, which reaches beyond those 1.5 eV. Within 1.5 eV of the Fermi level it is lowest (0.58) at +0.30 eV.", "The remaining notes are on the crystal's structure and ground state.", "Another structure of this formula, one built by analogy in space group C2/m, lies 284 meV per atom below the crystal.", "Only some starts reach its moments, and DFT often gives such a metal moments that the real one lacks, so this one's may not be real.", "Spin–orbit coupling takes the ground state's density of states at the Fermi level from 1.47 to 1.93 per eV per atom. So large a change may come from a sharp peak, and is then unreliable.", "The moments vanish in a run with spin–orbit coupling, so the magnetic order that is given may exist only without it."]}, "run_times": {"this_property": ["Our DFT code, r²SCAN single point with density of states (6 atoms, 363 k-points, 2,646-point k-mesh for the density of states, spin-polarised): 59 s on 16 vCPUs (Intel Xeon)."]}}